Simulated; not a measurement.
{"formula": "Cu3O2F2", "space_group": "P2_1/c", "property": "magnetic ground state among collinear orders", "method": {"name": "r²SCAN+U (U = 3 eV on Cu)", "program": "dft", "known_error": "It can choose the wrong order, or give one to a crystal that really has none, and on three antiferromagnets of divalent Cu in our tests, r²SCAN with a U made the strongest coupling 1.3 to 1.9 times the measured one. Its competing phases and elements may have used one too. Put on one zero, their energies agreed within 0.13 meV per atom in nine of ten, but about one magnetic run in fifty ended in another state."}, "notes": ["The moments are spins alone, and a site's is that within a sphere whose radius is about 0.4 of its atom's shortest bond.", "A label such as Cu1 counts that element's sites, in the structure's order.", "In our tests on ten oxides and oxychlorides of divalent Cu, the gap in r²SCAN with a U missed measured ones by 0.4 eV on average, and was from 1.0 too narrow to 0.4 too wide."], "caution": "Some of these results are doubtful; see the notes after them.", "structure": {"cell": {"a": 5.599, "b": 6.041, "c": 5.28, "beta": 116.44}, "sites": [["Cu", "2a", 0, 0, 0], ["Cu", "4e", 0.4633, 0.1157, 0.7507], ["O", "4e", 0.3183, 0.1275, 0.0256], ["F", "4e", 0.2304, 0.621, 0.8777]], "relaxed_in": "r²SCAN+U (U = 3 eV on Cu)", "starting_structure": "a calculated one from the Materials Project"}, "values": {"magnetic_order": "antiferromagnetic", "kind_of_order_is_decided_in_this_method": true, "net_moment_μB_per_formula_unit": 0.0, "site_moments_μB": {"Cu1": [0.71, -0.71], "Cu2": [0.69, -0.69], "O": [0.11, -0.11], "F": [0.09, -0.09]}, "list_of_orders": [{"order": "the ground state's order (spins opposed in none of the Cu1–Cu2 pairs at 2.78 Å, all of the Cu2–Cu2 pairs at 2.85 Å, none at 3.06 Å and all at 3.10 Å)", "energy_meV_per_magnetic_atom": -6.6}, {"order": "spins opposed in all of the Cu1–Cu2 pairs at 2.78 Å, none of the Cu2–Cu2 pairs at 2.85 Å, all at 3.06 Å and all at 3.10 Å", "energy_meV_per_magnetic_atom": -4.4}, {"order": "spins opposed in all of the Cu1–Cu2 pairs at 2.78 Å, none of the Cu2–Cu2 pairs at 2.85 Å, none at 3.06 Å and none at 3.10 Å", "energy_meV_per_magnetic_atom": -1.5}, {"order": "parallel spins", "energy_meV_per_magnetic_atom": 0}]}, "ground_state": {"method": "r²SCAN+U", "program": "dft", "energy_above_hull_meV_per_atom": 33}, "notes_on_the_results": {"notes": ["By their coarse meshes of k-points, the list's energies can be several meV off.", "Spins are parallel out to 2.78 Å, and opposed in all of the Cu2–Cu2 pairs at 2.84 Å and in none at 3.05 Å. The spins form alternating (1 0 −2) layers, 2.6 Å apart.", "This is the lowest state found from 20 collinear starts. The list's distances and energies, per Cu, are from rougher runs with fewer k-points, on the structure relaxed from parallel spins. With the two compared states relaxed and with the full k-points, this state lies 7.3 meV per Cu below parallel spins. The list leaves out further states, from −1.3 up.", "The electrons with a U may settle in several states, and this is the lowest that a search found in this cell."]}}